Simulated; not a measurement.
{"formula": "AgGe4Te5", "space_group": "I4/mmm", "property": "relaxed structure and formation energy", "method": {"name": "r²SCAN+rVV10", "program": "dft", "known_error": "On compounds with a large volume per atom in our tests, it missed measured formation enthalpies by 0.06 eV per atom and volumes by 1.7% on average. Its competing phases and elements may have used any of our builds. Put on one zero, their energies agreed within 0.13 meV per atom in nine of ten, but about one magnetic run in fifty ended in another state."}, "notes": ["A learned potential took the relaxation's first steps, and DFT finished it. No distortion of lower symmetry was looked for, except any that an order of spins or orbitals brings, so the crystal may be unstable against one.", "The values with spin–orbit coupling rest on a further run, with no atom moved. All the others leave it out.", "The hull is built from a list of measured and predicted phases of these elements, in the same method. Most of those were relaxed by a learned potential and then loosely by DFT, which in a few left the potential's cell as it was.", "In our tests the cohesive energies of 22 transition metals missed by 0.4 eV per atom on average, and a compound carries its elements' errors in proportion.", "The states at the Fermi level are averaged over about 0.1 eV.", "A label such as Ge1 counts that element's sites, in the structure's order.", "The formation energy is relative to fcc Ag, diamond Ge and trigonal Te.", "Our list of phases has no other structure of this formula, so none was compared."], "values": {"formation_energy_eV_per_atom": -0.027, "energy_above_hull_meV_per_atom": 40, "cohesive_energy_eV_per_atom": 3.22, "band_gap_eV": 0.0, "states_at_fermi_level_per_eV_per_atom": 0.31, "unenhanced_sommerfeld_coefficient_mJ_per_K2_per_mol_of_atoms": 0.72, "density_g_per_cm3": 6.73, "volume_Å3_per_atom": 25.56, "magnetic_order": "none", "formation_energy_with_spin_orbit_eV_per_atom": -0.021, "band_gap_with_spin_orbit_eV": 0.0, "states_at_fermi_level_with_spin_orbit_per_eV_per_atom": 0.29, "dimensions_of_bonding": 3, "is_polar": false, "nearest_neighbours_Å": {"Ge–Te": 2.89, "Ag–Te": 2.94}, "neighbours": {"Ag": "6 Te (4 at 2.94 and 2 at 2.99 Å) [AgTe₆ octahedron]", "Ge1": "6 Te (1 at 2.89, 4 at 2.94 and 1 at 3.02 Å) [GeTe₆ octahedron]", "Ge2": "6 Te (4 at 2.94, 1 at 2.95 and 1 at 2.97 Å) [GeTe₆ octahedron]", "Te1": "4 Ag at 2.94 Å and 2 Ge at 2.95 Å", "Te2": "5 Ge (1 at 2.89 and 4 at 2.94 Å) and 1 Ag at 2.99 Å", "Te3": "6 Ge (4 at 2.94, 1 at 2.97 and 1 at 3.02 Å)"}, "lowest_mixture_of_other_formulas": [{"formula": "GeTe", "space_group": "R-3m", "share_of_atoms": 0.775, "formation_energy_eV_per_atom": -0.069, "structure_is_from": "Alexandria"}, {"formula": "Ag8GeTe6", "space_group": "Pna2_1", "share_of_atoms": 0.188, "formation_energy_eV_per_atom": -0.076, "structure_is_by_analogy": true}, {"formula": "Te", "share_of_atoms": 0.037}], "energy_above_that_mixture_meV_per_atom": 40}, "structure": {"cell": {"a": 4.152, "c": 29.661}, "sites": [["Ag", "2a", 0, 0, 0], ["Ge", "4e", 0, 0, 0.1983], ["Ge", "4e", 0, 0, 0.4004], ["Te", "2b", 0, 0, 0.5], ["Te", "4e", 0, 0, 0.1009], ["Te", "4e", 0, 0, 0.3002]], "relaxed_in": "r²SCAN+rVV10", "before_relaxation": {"source": "a calculated one from the Alexandria database", "space_group": "I4/mmm", "cell": {"a": 4.201, "c": 30.131}, "sites": [["Ag", "2a", 0, 0, 0], ["Ge", "4e", 0, 0, 0.1971], ["Ge", "4e", 0, 0, 0.3995], ["Te", "2b", 0, 0, 0.5], ["Te", "4e", 0, 0, 0.1008], ["Te", "4e", 0, 0, 0.3004]]}}, "notes_on_the_results": {"notes": ["Through its 6 Te, Ag shares edges with 4 Ag and 8 Ge, and corners with 4 Ag (Ag–Te–Ag 180°) and 2 Ge. Through its 6 Te, Ge1 shares edges with 12 Ge, and corners with 1 Ag and 5 Ge (Ge–Te–Ge 178 to 180°). Through its 6 Te, Ge2 shares edges with 4 Ag and 8 Ge, and corners with 6 Ge (Ge–Te–Ge 179 to 180°).", "The relaxed crystal is itself among the listed phases, one from Alexandria.", "No lower state came from starting with parallel spins. The first, coarse run had moments, which died in the relaxation."]}, "run_times": {"relaxation_and_ground_state": ["The learned potential PET-MAD, first guess at the structure, which DFT may not use (10 atoms): 13 s on 4 vCPUs (Intel Xeon).", "r²SCAN+rVV10 single point, 4 runs (10 atoms): from 6 s (144 k-points, light settings) to 18 s (144 k-points, spin-polarised, light settings) on 4 vCPUs (Intel Xeon 6975P-C), summing to 45 s.", "r²SCAN+rVV10 relaxation (10 atoms, 243 k-points, spin-polarised, 6 steps): 34 s on 4 vCPUs (AMD EPYC 9R45).", "r²SCAN+rVV10 relaxation (10 atoms, 243 k-points, spin-polarised, 6 steps): 12 s on 16 vCPUs (AMD EPYC).", "r²SCAN+rVV10 relaxation (10 atoms, 400 k-points, 5 steps): 4 s on one H100 GPU.", "r²SCAN+rVV10 single point with band energies (10 atoms, 200 k-points, bands at 106 k-points): 8 s on 16 vCPUs (AMD EPYC).", "r²SCAN+rVV10 single point with density of states (10 atoms, 81 k-points, 648-point k-mesh for the density of states): 11 s on 16 vCPUs (AMD EPYC).", "r²SCAN+rVV10+SOC single point with density of states (10 atoms, 81 k-points, 648-point k-mesh for the density of states): 15 s on 16 vCPUs (AMD EPYC).", "Together these used 18 vCPU-minutes and 4 s of an H100."]}}